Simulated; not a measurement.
{"formula": "LaNbPt2Sn2", "space_group": "Pmn2_1", "property": "refractive index and optical absorption", "method": {"name": "r²SCAN by independent particles, moved to HSE06's gap, without excitons, local fields, phonons or spin–orbit coupling", "program": "dft", "known_error": "In our tests on 54 crystals with direct gaps over 1.2 eV, it missed the refractive index measured below the gap by 3% on average, while Abbe numbers were about a quarter too high, and absorption near the edge was often only half the measured."}, "notes": ["If p, d or f levels of Pt form a band edge, spin–orbit coupling mixes them, which can brighten a weak or forbidden transition, though not one that parity forbids, and can shrink the spread between polarisations. r²SCAN misplaces the f levels of La, so the transitions from or to them are unreliable.", "The onsets share the error of HSE06's gap. In our tests on nine compounds of Pd, Pt or Ir without moments, none an oxide, fluoride or chloride, HSE06 missed the measured gap by 0.3 eV on average, either way.", "The remaining notes are on the crystal's structure and ground state.", "In an intermetallic compound, boride, carbide or silicide of a transition metal, the gap in r²SCAN can be too wide as well as too narrow."], "caution": "Some of these results are doubtful; see the notes after them.", "structure": {"cell": {"a": 4.552, "b": 9.373, "c": 6.598}, "sites": [["La", "2a", 0, 0.1182, 0], ["Nb", "2a", 0, 0.6165, 0.001], ["Pt", "2a", 0, 0.3953, 0.7376], ["Pt", "2a", 0, 0.8356, 0.7768], ["Sn", "2a", 0, 0.1477, 0.5075], ["Sn", "2a", 0, 0.6182, 0.4841]], "relaxed_in": "r²SCAN", "starting_structure": "a calculated one from the Open Quantum Materials Database"}, "values": {"refractive_index_at_long_wavelengths": 4.46, "electronic_permittivity": 19.9, "refractive_index_at_589_nm": 5.41, "refractive_index_at_589_nm_by_polarisation": {"along a": 5.24, "along b": 5.62, "along c": 5.39}, "birefringence_at_long_wavelengths": 0.125, "birefringence_at_589_nm": 0.374, "abbe_number": null, "onset_of_direct_absorption_at_1_per_μm_eV": 1.13, "onset_above_band_gap_eV": 0.24, "onset_of_direct_absorption_at_10_per_μm_eV": 1.54, "direct_absorption_at_589_nm_per_μm": 65, "efficiency_of_an_ideal_solar_cell_0.5_μm_thick_by_direct_absorption_percent": 23.9}, "ground_state": {"method": "r²SCAN", "program": "dft", "energy_above_hull_meV_per_atom": 19, "magnetic_order": "none"}, "notes_on_the_results": {"notes": ["Every transition is moved up by 0.22 eV, which makes the least direct gap 1.07 eV, as in HSE06. The band gap in HSE06 is 0.89 eV, and without phonons nothing is absorbed between the two.", "The transition across r²SCAN's least direct gap, at Γ, is weak: its Kane energy 2|p|²/m is 0.17 eV, as a mean over polarisations (0.50 along a, 0.00 along b and 0.00 along c). The first transition at that point whose mean Kane energy is 1 eV or more lies 0.54 eV higher.", "Some polarisation reaches 1 per μm at 1.12 eV, and at 1.27 eV all of them do, a spread of 0.15 eV. By axis, it is first reached at 1.13 eV along a, 1.27 eV along b and 1.12 eV along c.", "Up to 8 eV, the mean ε₂, smoothed by 0.1 eV, has peaks of 31 at 2.2 eV and 13 at 5.4 eV.", "Light of 589 nm lies above the direct gap, so the index there is the real part of a complex one, which we haven't tested and which can change fast with the wavelength. The mean index doesn't rise from 656 nm to 486, where it is 5.65 and 3.88, so it has no Abbe number.", "Sunlight (AM1.5G) offers 52.1 mA/cm² above the band gap of 0.89 eV, of which a film 500 nm thick on a mirror, with no reflection at its front, absorbs 43.1 by direct transitions. With only the radiative loss of a perfect absorber with that gap, a film's efficiency would be 23.9%.", "Spin–orbit coupling, which is left out, widens the least direct gap by 0.07 eV, and may move the onsets by as much."]}, "run_times": {"this_property": ["HSE06 single point with band energies (12 atoms, 72 k-points, bands at 7 k-points): 74 s on 16 vCPUs (Intel Xeon).", "r²SCAN single point with independent-particle optics (12 atoms, 120 k-points, 60-point k-mesh for the optics, 195 bands, k·p interpolation between the k-points): 3.6 min on 4 vCPUs (Intel Xeon).", "r²SCAN single point with independent-particle optics (12 atoms, 120 k-points, 1 k-point for the optics, 72 empty bands): 2.0 min on 4 vCPUs (Intel Xeon).", "Together these used 42 vCPU-minutes."]}}